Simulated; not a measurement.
{"formula": "Na4NiPoO6", "space_group": "P-1", "property": "relaxed structure and formation energy", "method": {"name": "r²SCAN+U (U = 2.4 eV on Ni)", "program": "our DFT code", "known_error": "On oxides and halides with a U in our tests, it missed measured formation enthalpies by 0.03 eV per atom and volumes by 1% on average."}, "notes": ["DFT took every step of the relaxation. No distortion of lower symmetry was looked for, except any that an order of spins or orbitals brings, so the crystal may be unstable against one.", "The values with spin–orbit coupling rest on a further run, with no atom moved and the spins started along c. All the others leave it out. In our tests on six compounds, our DFT code and VASP differed by 0.01 eV per atom on average in the coupling's effect on the formation energy.", "The hull is built from a list of measured and predicted phases of these elements, in the same method. Most of those were relaxed by a learned potential and then loosely by DFT, which in a few left the potential's cell as it was.", "The energies of the metals with a U, and of O₂, F₂ and Cl₂, each have a shift that is fitted to measured formation enthalpies.", "The density takes Po's mass number as 209.", "A label such as Na1 counts that element's sites, in the structure's order.", "Our list of phases has no other structure of this formula, so none was compared.", "Nearly all the compounds of Po from which the hull is built are copies of like elements' compounds, so a missing competing phase is likelier than usual.", "Polonium has no stable isotope, so this crystal is radioactive.", "In our tests on oxides of divalent Mn or Ni, the gap in r²SCAN with a U was mostly too narrow, by up to 1.8 eV.", "r²SCAN+U can choose the wrong magnetic order, or give one to a crystal that really has none."], "caution": "Some of these results are doubtful; see the notes after them.", "structure": {"cell": {"a": 5.485, "b": 5.703, "c": 9.682, "alpha": 73.42, "beta": 89.85, "gamma": 80.9}, "sites": [["Na", "1a", 0, 0, 0], ["Na", "1f", 0.5, 0, 0.5], ["Na", "2i", 0.0077, 0.9951, 0.6564], ["Na", "2i", 0.2481, 0.4965, 0.9189], ["Na", "2i", 0.4783, 0.9946, 0.832], ["Ni", "2i", 0.2499, 0.4977, 0.5818], ["Po", "2i", 0.2516, 0.5057, 0.2547], ["O", "2i", 0.0971, 0.2826, 0.7674], ["O", "2i", 0.1191, 0.2999, 0.4504], ["O", "2i", 0.1482, 0.2751, 0.1504], ["O", "2i", 0.3578, 0.7335, 0.0708], ["O", "2i", 0.3831, 0.7026, 0.3844], ["O", "2i", 0.399, 0.7069, 0.6975]], "relaxed_in": "r²SCAN+U (U = 2.4 eV on Ni)", "before_relaxation": {"source": "a guess, made by putting other elements into another crystal's structure, with its cell estimated from like compounds, by learned potentials and a fit to DFT's volumes", "space_group": "P-1", "cell": {"a": 5.631, "b": 5.696, "c": 9.544, "alpha": 73.8, "beta": 89.88, "gamma": 81.66}, "sites": [["Na", "1a", 0, 0, 0], ["Na", "1f", 0.5, 0, 0.5], ["Na", "2i", 0.01, 0.9921, 0.6552], ["Na", "2i", 0.2493, 0.4945, 0.9216], ["Na", "2i", 0.4818, 0.998, 0.8243], ["Ni", "2i", 0.2503, 0.4974, 0.5824], ["Po", "2i", 0.2505, 0.5065, 0.2555], ["O", "2i", 0.0845, 0.2873, 0.7669], ["O", "2i", 0.1274, 0.3042, 0.4444], ["O", "2i", 0.1497, 0.2883, 0.1561], ["O", "2i", 0.3546, 0.7248, 0.0802], ["O", "2i", 0.3728, 0.6978, 0.3794], ["O", "2i", 0.413, 0.6998, 0.6992]]}}, "values": {"formation_energy_eV_per_atom": -1.539, "energy_above_hull_meV_per_atom": 0, "band_gap_eV": 1.4, "gap_is_direct": false, "least_direct_gap_eV": 1.46, "density_g_per_cm3": 5.28, "volume_Å3_per_atom": 11.93, "magnetic_order": "ferromagnetic", "kind_of_order_is_decided_in_this_method": false, "net_moment_μB_per_formula_unit": 2.0, "formation_energy_with_spin_orbit_eV_per_atom": -1.48, "band_gap_with_spin_orbit_eV": 1.42, "dimensions_of_bonding": 3, "is_polar": false, "nearest_neighbours_Å": {"Po–O": 2.02, "Ni–O": 2.1, "Na–O": 2.26}, "neighbours": {"Na1": "6 O (2 at 2.26, 2 at 2.48 and 2 at 2.64 Å) [NaO₆ octahedron, uneven bonds, angles 77 to 103°]", "Na2 and Na3": "6 O at 2.29 to 2.48 Å [NaO₆ octahedron, angles 77 to 102°]", "Na4": "6 O at 2.33 to 2.40 Å [NaO₆ octahedron, angles 76 to 103°]", "Na5": "6 O at 2.32 to 2.52 Å [NaO₆ octahedron, angles 75 to 98°]", "Ni": "6 O at 2.10 to 2.14 Å [NiO₆ octahedron, angles 82 to 98°]", "Po": "6 O at 2.02 to 2.12 Å [PoO₆ octahedron, angles 83 to 94°]", "O1 and O6": "1 Po at 2.07 Å, 1 Ni at 2.10 to 2.12 Å and 4 Na at 2.29 to 2.48 Å", "O2 and O5": "2 Ni at 2.12 to 2.14 Å, 1 Po at 2.10 to 2.12 Å and 3 Na at 2.39 to 2.51 Å", "O3": "1 Po at 2.02 Å and 5 Na (4 at 2.32 to 2.35 and 1 at 2.64 Å)", "O4": "1 Po at 2.03 Å and 5 Na at 2.26 to 2.52 Å"}, "shortest_distances_of_other_pairs_Å": {"Na–Na": 3.01, "Ni–Po": 3.15, "Ni–Ni": 3.16, "Na–Ni": 3.21, "Na–Po": 3.21}, "lowest_mixture_of_other_formulas": [{"formula": "Na4PoO5", "space_group": "P-1", "share_of_atoms": 0.833, "formation_energy_eV_per_atom": -1.574, "structure_is_by_analogy": true}, {"formula": "NiO", "space_group": "Fm-3m", "share_of_atoms": 0.167, "formation_energy_eV_per_atom": -1.234, "structure_is_from": "the Materials Project"}], "energy_above_that_mixture_meV_per_atom": -22}, "notes_on_the_results": {"notes": ["Another state ties with parallel spins, which are shown by convention.", "Through its 6 O, each Na shares edges with 6 to 10 Na, 0 to 4 Ni and 2 to 3 Po, and corners with 2 to 6 Na (Na–O–Na 164 to 167°), 0 to 2 Ni and 0 to 2 Po. Through its 6 O, Ni shares edges with 7 Na, 2 Ni and 3 Po, and corners with 6 Na. Through its 6 O, Po shares edges with 9 Na and 3 Ni, and corners with 6 Na.", "The formation energy is relative to bcc Na, Ni's fitted energy, simple cubic Po and O₂'s fitted energy.", "The relaxed crystal is itself among the listed phases, one built by analogy with a form of Na₄NiTeO₆.", "The magnetic order is undecided, since the lowest states are too close to rank with confidence.", "The gap depends on the order: in r²SCAN+U and on the same k-points, another state, with opposed spins and no net moment, has a gap that is 0.08 eV wider.", "Occupations of the d shells' natural orbitals, out of 1 for each spin, with U = 2.4 eV on Ni: Ni, majority 1.00 × 4, 0.99 and minority 0.99 × 3, 0.15 × 2.", "The band gap is indirect, from the zone-boundary point k = (0.5, 0.5, 0) to Γ. Both edges of the gap belong to the majority spin. The least direct gap within one spin lies at Γ. Here k is in the reciprocal axes of the conventional cell."]}, "run_times": {"relaxation_and_ground_state": ["Our DFT code, r²SCAN+U single point, 21 runs (spin-polarised): from 19 s (24 atoms, 32 k-points, light settings) to 3.0 min (48 atoms, 84 k-points) on 16 vCPUs (Intel Xeon), summing to 16 min.", "Our DFT code, r²SCAN+U single point (24 atoms, 32 k-points, light settings): 42 s on 4 vCPUs (Intel Xeon).", "Our DFT code, r²SCAN+U relaxation (24 atoms, 32 k-points, spin-polarised, 9 steps): 2.7 min on 16 vCPUs (Intel Xeon).", "Our DFT code, r²SCAN+U single point with band energies, 3 runs (24 atoms, spin-polarised): from 29 s (24 k-points, bands at 17 k-points) to 2.4 min (168 k-points, bands at 156 k-points) on 16 vCPUs (Intel Xeon), summing to 5.0 min.", "Our DFT code, r²SCAN+U+SOC single point with band energies (24 atoms, 24 k-points, bands at 17 k-points): 4.2 min on 16 vCPUs (Intel Xeon).", "Together these used 7.5 vCPU-hours."]}}